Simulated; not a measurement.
{"formula": "Sc2AlGe2", "space_group": "P4/mbm", "property": "relaxed structure and formation energy", "method": {"name": "r²SCAN", "program": "dft", "known_error": "On alloys and other crystals with few anions or none in our tests, it missed measured formation enthalpies by 0.05 eV per atom and volumes by 1.5% on average. Its competing phases and elements may have used any of our builds. Put on one zero, their energies agreed within 0.13 meV per atom in nine of ten, but about one magnetic run in fifty ended in another state."}, "notes": ["A learned potential took the relaxation's first steps, and DFT finished it. No distortion of lower symmetry was looked for, except any that an order of spins or orbitals brings, so the crystal may be unstable against one.", "The hull is built from a list of measured and predicted phases of these elements, in the same method. Most of those were relaxed by a learned potential and then loosely by DFT, which in a few left the potential's cell as it was.", "In our tests the cohesive energies of 22 transition metals missed by 0.4 eV per atom on average, and a compound carries its elements' errors in proportion.", "The states at the Fermi level are averaged over about 0.1 eV.", "The formation energy is relative to hcp Sc (ferromagnetic in r²SCAN, unlike the real metal; the moments lower that metal by about 40 meV per Sc atom), fcc Al and diamond Ge.", "Our list of phases has no other structure of this formula, so none was compared."], "structure": {"cell": {"a": 6.71, "c": 4.034}, "sites": [["Sc", "4g", 0.1748, 0.6748, 0], ["Al", "2b", 0, 0, 0.5], ["Ge", "4h", 0.3687, 0.8687, 0.5]], "relaxed_in": "r²SCAN", "before_relaxation": {"source": "a calculated one from the Alexandria database", "space_group": "P4/mbm", "cell": {"a": 6.739, "c": 4.059}, "sites": [["Sc", "4g", 0.1746, 0.6746, 0], ["Al", "2b", 0, 0, 0.5], ["Ge", "4h", 0.368, 0.868, 0.5]]}}, "values": {"formation_energy_eV_per_atom": -0.729, "energy_above_hull_meV_per_atom": 12, "cohesive_energy_eV_per_atom": 4.61, "band_gap_eV": 0.0, "states_at_fermi_level_per_eV_per_atom": 0.36, "unenhanced_sommerfeld_coefficient_mJ_per_K2_per_mol_of_atoms": 0.86, "density_g_per_cm3": 4.79, "volume_Å3_per_atom": 18.16, "magnetic_order": "none", "dimensions_of_bonding": 3, "is_polar": false, "nearest_neighbours_Å": {"Ge–Ge": 2.49, "Al–Ge": 2.63, "Sc–Ge": 2.73}, "neighbours": {"Sc": "6 Ge (2 at 2.73 and 4 at 2.89 Å), 4 Al at 3.19 Å and 5 Sc (1 at 3.32 and 4 at 3.50 Å)", "Al": "4 Ge at 2.63 Å and 8 Sc at 3.19 Å [cuboctahedron]", "Ge": "1 Ge at 2.49 Å, 2 Al at 2.63 Å and 6 Sc (2 at 2.73 and 4 at 2.89 Å)"}, "lowest_mixture_of_other_formulas": [{"formula": "ScAlGe", "space_group": "Cmcm", "share_of_atoms": 0.6, "formation_energy_eV_per_atom": -0.639, "structure_is_from": "the Materials Project"}, {"formula": "ScGe", "space_group": "Cmcm", "share_of_atoms": 0.4, "formation_energy_eV_per_atom": -0.895, "structure_is_from": "the Materials Project"}], "energy_above_that_mixture_meV_per_atom": 12}, "notes_on_the_results": {"notes": ["The relaxed crystal is itself among the listed phases, one built by analogy with a form of Sc₂AlSi₂.", "No lower state came from starting with parallel spins."]}, "run_times": {"relaxation_and_ground_state": ["The learned potential PET-MAD, first guess at the structure, which DFT may not use (10 atoms): 8 s on 4 vCPUs (Intel Xeon).", "r²SCAN single point (10 atoms, 48 k-points, spin-polarised): 11 s on 4 vCPUs (AMD EPYC).", "r²SCAN relaxation (10 atoms, 192 k-points, 5 steps): 14 s on 4 vCPUs (AMD EPYC).", "r²SCAN single point, 4 runs (10 atoms): from 7 s (180 k-points, light settings) to 14 s (504 k-points) on 4 vCPUs (AMD EPYC), summing to 44 s.", "r²SCAN single point with band energies (10 atoms, 250 k-points, bands at 138 k-points): 7 s on 16 vCPUs (AMD EPYC).", "Together these used 7.0 vCPU-minutes."]}}